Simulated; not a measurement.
{"formula": "K3TlPo2", "space_group": "Ibam", "property": "Bader charges", "method": {"name": "r²SCAN+rVV10, with Bader's analysis of the density", "program": "our DFT code", "known_error": "In our tests on over 100 crystals, our DFT code's and VASP's mean charges of an element differed by 0.01 e in the median, and by about 0.3 e at most, in perchlorates, where our DFT code's match a calculation with all the electrons."}, "notes": ["Sites are numbered by element in the order of the structure's list, and are given only where an element's atoms differ by 0.05 e or more.", "A Bader charge is not an oxidation state: in a salt it's usually smaller, and in an alloy it also counts how the atoms share the space.", "Our own script averages the atoms' charges, and gives any maximum of the density on a bond between two like atoms of a non-metal or metalloid to those atoms.", "The values leave out spin–orbit coupling.", "The remaining notes are on the crystal's structure and ground state.", "Nearly all the compounds of Po from which the hull is built are copies of like elements' compounds, so a missing competing phase is likelier than usual.", "Without spin–orbit coupling, the gap in r²SCAN+rVV10 of a compound of Pb, Bi or Po can be far wider than the real one, as it is in PbTe and Bi₂Te₃.", "With spin–orbit coupling a gap in r²SCAN+rVV10 is usually too narrow, so it needn't be nearer the real one than the gap without."], "structure": {"cell": {"a": 7.345, "b": 18.279, "c": 7.392}, "sites": [["K", "4a", 0, 0, 0.25], ["K", "8j", 0.2378, 0.3219, 0], ["Tl", "4b", 0.5, 0, 0.25], ["Po", "8j", 0.251, 0.1266, 0]], "relaxed_in": "r²SCAN+rVV10", "starting_structure": "a guess, made by putting other elements into another crystal's structure, with its cell estimated from like compounds, by learned potentials and a fit to DFT's volumes"}, "values": {"mean_charges_e": {"K": 0.77, "Tl": 0.19, "Po": -1.25}, "charges_of_unlike_sites_e": {"K1": 0.73, "K2": 0.79}, "mean_basin_volumes_Å3": {"K": 25.3, "Tl": 37.3, "Po": 67.4}}, "ground_state": {"method": "r²SCAN+rVV10", "program": "our DFT code", "energy_above_hull_meV_per_atom": 30, "magnetic_order": "none"}, "run_times": {"this_property": ["Our DFT code, r²SCAN+rVV10 single point with Bader charges (12 atoms, 75 k-points): 65 s on 4 vCPUs (Intel Xeon)."]}}